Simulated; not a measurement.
{"formula": "Y2ScPt4Ga3", "space_group": "P-4m2", "property": "optical response and colour of a metal", "method": {"name": "r²SCAN", "program": "dft", "known_error": "In our tests on 21 metals, its reflectance near 633 nm missed the measured one by 4 percentage points in the median, but by 19 to 28 in copper, TiN and AuAl₂, and in an earlier test by 38 in VN."}, "notes": ["The spectrum is that of independent particles, without local fields or spin–orbit coupling. The free electrons' damping isn't calculated, but taken as 0.1 eV. The transitions between bands are smeared by 0.1 eV, and their lifetimes, which would smooth peaks and dips, are left out.", "A reflectance is a flat surface's at normal incidence, and the colour is that of its mirror reflection in daylight. They and ε are means over polarisations. The film is free-standing and has that mean ε, and the sunlight is AM1.5G. The sphere is far smaller than the wavelength, and a value for a range is a mean over photon energy.", "The lowest plasmon is taken as the first energy at which ε₁ rises through zero with an ε₂ under 2, or under 5 if that zero is sharp. The strongest peak of energy loss can lie far higher. Over 8 eV ε₁ often grazes zero, so the plasmon can be many eV wide, and another zero could have counted. Its energy hasn't been tested against measurement."], "structure": {"cell": {"a": 4.08, "c": 11.342}, "sites": [["Y", "2g", 0, 0.5, 0.2643], ["Sc", "1a", 0, 0, 0], ["Pt", "1c", 0.5, 0.5, 0.5], ["Pt", "1d", 0, 0, 0.5], ["Pt", "2g", 0, 0.5, 0.848], ["Ga", "1b", 0.5, 0.5, 0], ["Ga", "2g", 0, 0.5, 0.6306]], "relaxed_in": "r²SCAN", "starting_structure": "a calculated one from the Alexandria database"}, "values": {"unscreened_plasma_energy_of_free_electrons_eV": 3.45, "least_unscreened_plasma_energy_over_polarisations_eV": 2.78, "polarisation_of_plasmon_and_onset": "across c", "lowest_plasmon_eV": 13.49, "interband_onset_eV": null, "reflectance_percent": {"450 nm": 44, "550 nm": 48, "633 nm": 50, "650 nm": 51}, "permittivity_at_633_nm": {"ε1": -1.4, "ε2": 14}, "interband_ε2": {"0.5 eV": 82, "0.75 eV": 53, "1 eV": 32, "1.25 eV": 24, "1.5 eV": 18, "2 eV": 13, "3 eV": 8.7, "5 eV": 8.5}, "plasmonic_quality_−ε1/ε2_at_633_nm": 0.1, "colour_CIELAB": {"L*": 75, "a*": -2, "b*": 5, "C*": 5}, "sunlight_absorbed_by_an_opaque_piece_percent": 43, "daylight_through_a_10_nm_film_percent": 32, "width_of_hyperbolic_range_eV": 0.0, "absorption_of_a_small_sphere_in_water_um2_per_um3": {"400 to 700 nm": 21, "700 to 1350 nm": 6.7}, "mean_interband_ε2_from_800_to_2500_nm": 38}, "ground_state": {"method": "r²SCAN", "program": "dft", "energy_above_hull_meV_per_atom": 75, "magnetic_order": "none"}, "notes_on_the_results": {"notes": ["The free electrons' plasma energy is 3.45 eV (3.7 across c and 2.8 along c). The plasmon is given for light polarised across c, where the crystal conducts best. That polarisation's ε₁ first rises through zero at 1.95 eV, but with an ε₂ of 13 that is too damped to count as a plasmon. The lowest zero that is sharp, or has little loss, is the plasmon at 13.49 eV.", "Up to 8 eV, the mean ε₂ of the transitions between bands has a local peak of 11 at 4.2 eV. For light polarised across c, the ε₂ of the transitions between bands is already over 1 at 0.3 eV, the lowest energy that is looked at, so no onset is given. A clear window, in which it stays under 1 just above the plasmon, is looked for only where the plasmon lies under 5 eV.", "At 633 nm, by axis, ε is 0.16 + 13i across c and −4.5 + 14i along c. Depending on the polarisation, it reflects 47% across c and 55% along c, a contrast of 9 points by the unrounded values.", "The absorption of a small sphere of it in water has no strong, clear peak between 0.5 and 5 eV, but rises to 57 μm² per μm³ by 5 eV. The sphere's plasmon needs ε₁ near −3.5 and a small ε₂.", "From 4.16 eV to 5.00 eV, ε₁ is negative for one polarisation and positive for another, and that is the widest of several such stretches. But to count as hyperbolic it has to be larger in size than ε₂ in both, and no such range is 0.05 eV wide. Within that stretch it comes nearest at 4.32 eV, where ε is 0.97 + 11i across c and −1.1 + 12i along c."]}, "run_times": {"this_property": ["r²SCAN single point with independent-particle optics (10 atoms, 324 k-points, 162-point k-mesh for the optics, 166 bands, k·p interpolation between the k-points): 3.2 min on 4 vCPUs (Intel Xeon)."]}}